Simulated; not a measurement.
{"material": "amorphous SiO₂/largely crystalline HfO₂ with an oxide layer of Tb, at 10.9×10¹⁴ cations/cm²", "family": "thinner and thicker dipole layers between amorphous silica and largely crystalline hafnia", "design": {"dopant": "Tb", "codopant": null, "share": 50, "cations": 12}, "added_cations_1e14_per_cm2": {"Tb": 10.88}, "method": "Learned potentials made this structure. NEP89 quenched the two films, and PET-MAD relaxed them, and then, with every mass set to 25 u, melted the middle of the stack at 5000 K, held it at 3200 K for 4.5 ps, cooled it to 1400 K in 9 ps and then to 100 K, and relaxed it. r²SCAN in our DFT code at 500 eV (PAW, Γ point, dipole correction) then relaxed it for up to 12 steps, towards 0.12 eV/Å. Atoms tagged 0 stayed where the potentials put them, and those tagged 2 moved as one body. The undoped stacks' and crystalline oxides' values were calculated beforehand in our DFT code, with the same PAW files. A threshold shift is the vacuum step of a blank, which is the same stack with a layer of HfO₂, less this stack's. The learned potential is poor for open 4f shells, so it melted Y in place of Tb, and only the DFT relaxation tells the two apart. There Tb is trivalent, with its 4f electrons held in the core, so their levels are left out of the gap. The blank's layer has as many cations as this one. What HSE06 adds to the blank is taken from a blank with eight. No cell was tested for whether bonds still join the silica to the hafnia.", "check_against_measurements": "At this dose the method failed its check. With La, Al and Y, mean shifts from the blank were 0.37 V off, where predicting no shift gives 0.29, though the three came out in the measured order. From the stack with no layer, which wasn't the check's zero, they were 0.20 V off. The measured values were interpolated or scaled from other doses, and the other elements and quantities are unchecked at this one. No measured shift was compared for Tb.", "limits": "There is no silicon channel, gate metal or fixed charge, and the layer was put at the interface by hand. The potentials have no explicit long-range electrostatics. PET-MAD's energies favour large dipoles more than r²SCAN's do, so it probably exaggerates differences between layers. The slab's free faces can set its gap. The melt's height is fixed by an assumed volume for each oxide, which the added thickness mostly repeats.", "note": "This is one small glass. Its step scatters from glass to glass by 0.6 to 1.2 V, depending on the layer, so only the mean of many is a prediction. A state's shares are as our DFT code divides it among the atoms, and another division would give other shares.", "caution": "Some of these results are doubtful; see the notes after them.", "zero_of_the_shifts": "The blank only adds HfO₂ to HfO₂, which should shift nothing, yet its vacuum step lies 0.41 ± 0.05 V from that of the stack with no layer, for an unknown cause. So the zero of these shifts is unsure by about that much, and those from the blank were mostly more negative than the measured ones.", "threshold_shift_of_all_cells_V": {"mean": -0.633, "standard_error": 0.089, "cells": 128, "mean_from_the_stack_with_no_layer": -0.223}, "r2SCAN": {"vacuum_step_hafnia_less_silica_eV": -2.621, "slab_gap_eV": 3.494, "highest_filled_state_shares": {"O": 0.95, "Si": 0.02, "Hf": 0.0, "Tb": 0.03}, "lowest_empty_state_shares": {"O": 0.42, "Si": 0.0, "Hf": 0.55, "Tb": 0.03}, "threshold_shift_V": 1.071, "largest_force_left_eV_per_angstrom": 0.063, "dopants": {"Tb": {"effective_coordination_number": 5.0, "oxygen_bond_angstrom": 2.275, "share_of_its_oxygens_on_Si": 0.46, "share_of_its_oxygens_on_Hf": 0.54}}, "Si_O_Si_bridges": 38, "oxygens_on_one_Si": 20, "O_O_bonds": 0}, "structure_from_the_learned_potentials": {"cell_angstrom": [10.5, 10.5, 31.0], "elements": "O Si Si O O O Si O O O O Si O Si Si O Si Si O O O Si Si O O O O O O O O O Si O O O Si Si O O O Si O O O O Si O Si O Si O O O O Si O O Si Si O O Si Si O O Si O Si O O O Hf O O Hf O O Hf O O O Hf Hf Hf O O Hf O O Hf O O Hf O O O Hf O O O O O O Hf Hf O O O O O O O O O O O Hf Hf O O O O O O Hf Hf O O Hf O O Hf Hf Hf O O O O Hf O Hf Hf Hf O O Tb O Tb Tb O Tb Tb O O Tb O Tb Tb Tb O O O O Tb O O O O Tb O Tb O O", "tags": "110111100111101011111011101101111001010000000011000001100111110010010000122122112221122122111222111111122111211212221221112122122211222221111221111111111111111111111111111111", "positions_angstrom": [[1.778, 3.218, 9.921], [2.12, 8.495, 9.466], [0.545, 3.571, 8.959], [8.911, 2.328, 17.083], [10.001, 4.218, 10.065], [10.109, 10.295, 13.532], [2.896, 8.122, 13.891], [4.433, 6.752, 5.372], [5.133, 9.379, 5.868], [0.801, 9.056, 10.277], [4.842, 5.518, 9.594], [10.413, 2.794, 16.763], [0.609, 3.521, 18.076], [8.955, 9.348, 7.008], [6.476, 0.406, 13.693], [5.259, 4.156, 5.428], [1.184, 6.321, 12.644], [9.456, 5.492, 10.875], [2.566, 5.368, 12.681], [3.397, 1.424, 9.058], [7.236, 3.698, 14.308], [8.358, 6.497, 8.262], [4.14, 5.594, 13.141], [6.674, 0.185, 15.304], [4.682, 8.759, 16.231], [4.256, 7.725, 7.809], [8.776, 6.545, 9.826], [1.791, 7.823, 12.738], [6.817, 6.023, 8.186], [2.002, 9.629, 17.081], [0.312, 6.252, 11.334], [9.334, 0.09, 10.888], [4.475, 0.242, 9.334], [9.848, 2.943, 7.985], [9.446, 10.3, 8.222], [5.754, 9.549, 13.187], [4.066, 5.213, 5.806], [2.145, 1.668, 10.064], [5.896, 3.523, 7.838], [5.955, 1.586, 5.913], [10.474, 4.151, 5.695], [6.244, 3.152, 6.292], [1.408, 8.662, 8.045], [2.59, 8.597, 5.805], [10.284, 9.016, 6.083], [8.441, 7.936, 7.582], [5.589, 10.121, 16.448], [0.834, 0.993, 9.376], [6.064, 0.06, 6.526], [7.864, 3.404, 6.106], [1.165, 8.214, 6.512], [2.559, 4.74, 5.358], [1.379, 4.453, 7.861], [5.253, 0.465, 10.699], [2.352, 1.292, 11.586], [1.242, 4.994, 6.31], [0.971, 6.608, 6.341], [2.639, 6.927, 9.547], [8.972, 10.13, 12.413], [10.315, 10.27, 9.649], [5.411, 1.674, 13.511], [6.951, 4.065, 10.096], [9.262, 3.897, 6.77], [3.867, 6.323, 8.599], [3.431, 9.449, 9.738], [5.434, 0.229, 8.026], [4.122, 8.143, 6.211], [0.36, 5.877, 13.959], [6.134, 4.733, 8.899], [9.126, 5.378, 7.412], [7.634, 10.082, 6.369], [3.843, 5.244, 7.405], [3.68, 4.702, 18.426], [5.787, 7.592, 23.825], [5.786, 10.315, 23.632], [0.554, 9.41, 18.734], [9.286, 7.591, 23.824], [7.538, 5.105, 25.586], [2.937, 7.809, 17.124], [6.946, 2.613, 18.882], [9.289, 10.315, 23.632], [0.536, 2.665, 25.636], [9.286, 3.812, 25.213], [0.101, 5.463, 18.458], [7.414, 4.481, 18.398], [4.035, 5.106, 25.587], [9.284, 2.341, 23.824], [2.232, 7.499, 20.951], [4.036, 7.914, 25.638], [7.536, 2.664, 25.642], [9.317, 10.309, 21.534], [0.493, 0.943, 22.061], [10.08, 7.425, 19.189], [9.288, 9.062, 25.215], [0.537, 7.914, 25.638], [0.537, 10.356, 25.589], [6.291, 4.738, 16.823], [2.138, 4.488, 21.651], [4.126, 4.713, 14.504], [3.52, 9.019, 21.31], [7.906, 8.841, 21.124], [5.96, 0.479, 19.914], [0.918, 6.291, 21.946], [0.535, 5.106, 25.587], [2.287, 3.812, 25.213], [8.392, 7.046, 20.298], [4.112, 1.043, 21.866], [7.369, 6.223, 21.9], [7.536, 10.354, 25.589], [9.018, 4.971, 19.914], [6.739, 3.516, 21.432], [9.288, 5.065, 23.629], [2.257, 5.382, 19.794], [2.287, 10.314, 23.632], [5.787, 5.066, 23.63], [5.787, 2.341, 23.826], [3.9, 6.405, 21.909], [5.787, 3.812, 25.213], [7.536, 6.477, 24.113], [1.663, 6.029, 17.248], [9.575, 0.158, 19.601], [4.056, 3.744, 21.593], [2.287, 2.34, 23.824], [0.957, 1.585, 16.358], [4.036, 2.665, 25.639], [4.036, 1.225, 24.115], [5.566, 5.146, 21.524], [7.537, 7.913, 25.64], [2.286, 5.065, 23.63], [2.287, 9.061, 25.214], [0.573, 3.45, 21.455], [7.949, 1.183, 21.964], [0.536, 6.476, 24.112], [5.787, 9.062, 25.215], [0.535, 1.226, 24.113], [2.286, 7.592, 23.822], [4.036, 10.356, 25.59], [1.903, 0.425, 19.432], [2.433, 7.291, 15.214], [2.267, 0.17, 21.378], [5.464, 4.764, 19.499], [7.536, 1.226, 24.115], [4.036, 6.477, 24.112], [5.389, 2.338, 20.346], [5.505, 5.324, 12.361], [3.316, 3.64, 16.749], [0.565, 10.166, 15.389], [9.838, 9.75, 17.168], [6.346, 7.189, 16.837], [3.949, 0.282, 12.408], [7.802, 0.796, 12.851], [7.999, 0.658, 18.202], [1.957, 4.939, 15.329], [3.819, 2.724, 19.141], [8.319, 8.663, 12.419], [8.789, 5.124, 14.757], [6.652, 9.51, 17.523], [6.908, 3.538, 12.127], [8.965, 3.571, 21.747], [6.671, 7.496, 12.926], [9.035, 5.317, 17.244], [0.035, 3.81, 15.492], [7.166, 6.679, 18.862], [2.869, 9.697, 14.106], [2.784, 1.467, 17.661], [2.194, 8.007, 19.015], [4.258, 7.266, 13.4], [8.528, 5.162, 12.199], [0.829, 9.049, 21.079], [5.459, 3.208, 15.464], [4.36, 6.495, 17.668], [5.633, 9.682, 21.487], [7.3, 6.847, 14.879], [4.732, 0.974, 16.722]]}, "structure_after_r2SCAN": {"cell_angstrom": [10.5, 10.5, 31.0], "elements": "O Si Si O O O Si O O O O Si O Si Si O Si Si O O O Si Si O O O O O O O O O Si O O O Si Si O O O Si O O O O Si O Si O Si O O O O Si O O Si Si O O Si Si O O Si O Si O O O Hf O O Hf O O Hf O O O Hf Hf Hf O O Hf O O Hf O O Hf O O O Hf O O O O O O Hf Hf O O O O O O O O O O O Hf Hf O O O O O O Hf Hf O O Hf O O Hf Hf Hf O O O O Hf O Hf Hf Hf O O Tb O Tb Tb O Tb Tb O O Tb O Tb Tb Tb O O O O Tb O O O O Tb O Tb O O", "tags": "110111100111101011111011101101111001010000000011000001100111110010010000122122112221122122111222111111122111211212221221112122122211222221111221111111111111111111111111111111", "positions_angstrom": [[1.732, 3.173, 9.956], [2.142, 8.499, 9.458], [0.545, 3.571, 8.959], [9.474, 2.036, 17.007], [10.004, 4.22, 10.069], [10.431, 10.291, 13.513], [3.25, 7.967, 13.834], [4.433, 6.752, 5.372], [5.133, 9.379, 5.868], [0.814, 9.01, 10.281], [4.841, 5.507, 9.598], [10.935, 2.563, 16.637], [1.171, 3.281, 17.948], [8.955, 9.348, 7.008], [6.752, 0.282, 13.642], [5.259, 4.156, 5.428], [1.505, 6.198, 12.563], [9.625, 5.566, 10.851], [2.905, 5.259, 12.59], [3.513, 1.499, 9.112], [7.619, 3.6, 14.236], [8.358, 6.497, 8.262], [4.485, 5.465, 13.055], [7.067, 0.02, 15.223], [5.168, 8.588, 16.191], [4.256, 7.725, 7.809], [8.885, 6.585, 9.809], [2.125, 7.698, 12.692], [6.817, 6.023, 8.186], [2.505, 9.437, 17.068], [0.557, 6.188, 11.294], [9.505, 0.176, 10.885], [4.512, 0.243, 9.34], [9.848, 2.943, 7.985], [9.446, 10.3, 8.222], [6.028, 9.447, 13.106], [4.066, 5.213, 5.806], [2.216, 1.65, 10.073], [5.896, 3.523, 7.838], [5.955, 1.586, 5.913], [10.474, 4.151, 5.695], [6.244, 3.152, 6.292], [1.408, 8.662, 8.045], [2.59, 8.597, 5.805], [10.284, 9.016, 6.083], [8.441, 7.936, 7.582], [6.064, 9.958, 16.411], [0.993, 0.898, 9.3], [6.064, 0.06, 6.526], [7.864, 3.404, 6.106], [1.165, 8.214, 6.512], [2.559, 4.74, 5.358], [1.379, 4.453, 7.861], [5.357, 0.4, 10.679], [2.492, 1.274, 11.593], [1.242, 4.994, 6.31], [0.971, 6.608, 6.341], [2.659, 6.933, 9.551], [9.27, 10.139, 12.413], [10.396, 10.256, 9.605], [5.676, 1.553, 13.548], [7.022, 4.076, 10.045], [9.262, 3.897, 6.77], [3.867, 6.323, 8.599], [3.434, 9.48, 9.714], [5.434, 0.229, 8.026], [4.122, 8.143, 6.211], [0.727, 5.734, 13.898], [6.134, 4.733, 8.899], [9.126, 5.378, 7.412], [7.634, 10.082, 6.369], [3.843, 5.244, 7.405], [4.334, 4.519, 18.37], [6.538, 7.291, 23.824], [6.536, 10.014, 23.631], [1.159, 9.174, 18.714], [10.037, 7.29, 23.823], [8.289, 4.804, 25.586], [3.461, 7.629, 17.051], [7.483, 2.409, 18.767], [10.04, 10.014, 23.631], [1.286, 2.364, 25.636], [10.037, 3.511, 25.212], [0.652, 5.214, 18.38], [7.956, 4.295, 18.383], [4.786, 4.805, 25.586], [10.035, 2.04, 23.823], [2.914, 7.227, 20.888], [4.786, 7.613, 25.638], [8.287, 2.363, 25.641], [10.052, 10.038, 21.531], [1.232, 0.67, 22.065], [10.737, 7.17, 19.196], [10.038, 8.76, 25.214], [1.288, 7.612, 25.637], [1.288, 10.055, 25.588], [6.816, 4.574, 16.828], [2.866, 4.233, 21.627], [4.493, 4.565, 14.41], [4.231, 8.722, 21.236], [8.619, 8.574, 21.155], [6.704, 0.247, 19.902], [1.657, 6.017, 21.959], [1.286, 4.805, 25.586], [3.038, 3.51, 25.212], [9.059, 6.791, 20.301], [4.83, 0.746, 21.84], [8.107, 5.903, 21.907], [8.287, 10.053, 25.588], [9.642, 4.716, 19.865], [7.424, 3.223, 21.327], [10.039, 4.764, 23.628], [2.971, 5.173, 19.785], [3.038, 10.013, 23.631], [6.538, 4.765, 23.63], [6.538, 2.04, 23.825], [4.622, 6.116, 21.914], [6.538, 3.511, 25.213], [8.287, 6.176, 24.112], [2.188, 5.848, 17.216], [10.233, -0.052, 19.61], [4.777, 3.458, 21.599], [3.038, 2.039, 23.823], [1.498, 1.383, 16.206], [4.787, 2.364, 25.638], [4.787, 0.924, 24.114], [6.271, 4.867, 21.524], [8.288, 7.612, 25.64], [3.036, 4.764, 23.629], [3.038, 8.76, 25.213], [1.297, 3.211, 21.388], [8.699, 0.922, 21.985], [1.286, 6.175, 24.111], [6.538, 8.761, 25.214], [1.286, 0.924, 24.113], [3.037, 7.291, 23.821], [4.787, 10.054, 25.589], [2.551, 0.185, 19.445], [2.817, 7.136, 15.165], [2.977, -0.128, 21.356], [6.097, 4.604, 19.497], [8.286, 0.925, 24.114], [4.787, 6.176, 24.112], [6.024, 2.088, 20.289], [5.849, 5.196, 12.292], [3.858, 3.491, 16.712], [0.999, 9.948, 15.319], [10.368, 9.477, 17.196], [6.889, 7.062, 16.855], [4.14, 0.268, 12.424], [8.071, 0.764, 12.847], [8.582, 0.411, 18.207], [2.372, 4.777, 15.257], [4.441, 2.542, 19.108], [8.655, 8.655, 12.421], [9.187, 4.994, 14.728], [7.164, 9.346, 17.45], [7.282, 3.455, 12.033], [9.665, 3.314, 21.733], [7.065, 7.372, 12.891], [9.568, 5.14, 17.205], [0.472, 3.62, 15.406], [7.786, 6.522, 18.896], [3.177, 9.535, 14.106], [3.26, 1.322, 17.641], [2.821, 7.8, 18.975], [4.606, 7.131, 13.337], [8.719, 5.274, 12.195], [1.515, 8.775, 21.091], [5.87, 3.07, 15.41], [4.903, 6.339, 17.627], [6.348, 9.415, 21.464], [7.739, 6.739, 14.865], [5.2, 0.785, 16.744]]}, "notes_on_the_results": {"known_limit": "Where our DFT code holds a lanthanide's 4f shell in the core, it uses pslibrary's PAW files with an added f projector. That projector was set by agreement with VASP, so a repeat in VASP isn't wholly independent. "}, "run_times": ["melt and quench of 2 cells with the learned potential PET-MAD, 64 runs (174 atoms): 2,714 to 5,619 s each on 4 vCPUs (AMD EPYC, Intel Xeon).", "r²SCAN relaxation in our DFT code, 128 runs (174 atoms): 144 to 793 s each on 16 vCPUs (AMD EPYC, Intel Xeon).", "HSE06 single point in our DFT code, 4 runs (174 atoms): 538 to 1,112 s each on 16 vCPUs (AMD EPYC, Intel Xeon)."]}